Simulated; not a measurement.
{"formula": "KV2O4(IO3)3", "space_group": "Ima2", "property": "the band gap as a Kohn–Sham gap plus an explicit derivative discontinuity", "method": {"name": "the GLLB-SC potential, starting from the crystal as relaxed in r²SCAN", "program": "GPAW 26.7.0", "run_in": "GLLB-SC", "in_general": "Kuisma and colleagues' potential (2010) models exact exchange, and jumps when an electron is added. It runs self-consistently on the ground state's structure, in any antiferromagnetic order, without spin–orbit coupling. Against measured gaps (Tran and Blaha's list, 2017), at measured cells, ours err by 0.35 eV without bias for 29 common s–p semiconductors. They average 0.8 eV too high for 19 wide-gap insulators, and 0.9 too low for four copper(I) compounds. GPAW gives the levels and the discontinuity, and our own scripts find the band edges. Any check in JDFTx uses pseudopotentials from an atomic solver of our own, since it can't read GPAW's files."}, "values": {"band_gap_in_GLLB-SC_in_eV": 2.62, "excess_of_the_least_direct_gap_over_the_band_gap_in_GLLB-SC_in_eV": 0}, "structure": {"cell": {"a": 13.806, "b": 10.267, "c": 8.093}, "sites": [["K", "4b", 0.25, 0.1064, 0.0047], ["V", "8c", 0.129, 0.017, 0.4594], ["I", "4b", 0.25, 0.7199, 0.2141], ["I", "8c", 0.0113, 0.2457, 0.2268], ["O", "4a", 0, 0, 0.5043], ["O", "4b", 0.25, 0.5191, 0.8795], ["O", "4b", 0.25, 0.6525, 0.4179], ["O", "8c", 0.0408, 0.1581, 0.9037], ["O", "8c", 0.1005, 0.11, 0.2551], ["O", "8c", 0.0973, 0.6597, 0.7982], ["O", "8c", 0.1496, 0.6175, 0.1309], ["O", "8c", 0.1531, 0.141, 0.5743]], "relaxed_in": "r²SCAN", "starting_structure": "a measured one from the Crystallography Open Database"}, "notes_on_the_results": {"notes": ["Band gap in GLLB-SC, by GPAW, on the structure that r²SCAN gave: 2.62 eV, direct, at the zone-boundary point k = (1, 0, 0). Here k is in the reciprocal axes of the conventional cell.", "The Kohn–Sham levels lie 2.06 eV apart, and the derivative discontinuity raises the empty ones by 0.56 eV.", "Band gap in r²SCAN itself, by our DFT code in the ground state: 1.85 eV, direct, at the zone-boundary point k = (1, 0, 0)."]}, "run_times": {"this_calculation": ["GPAW, GLLB-SC ground state and band-edge search (38 atoms, 3×3×3 k-mesh): 35 min on 16 vCPUs (Intel Xeon)."]}}